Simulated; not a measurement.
{"series": "O₂ molecules in amorphous In–Ga–Zn oxide (In:Ga:Zn = 10:1:1)", "what_changes": "the site", "about": "These values are gathered from the members' own records, and the series may have further members that aren't given here. A pair of members is compared in the methods that have both. The methods disagree on it if two put it in opposite orders, each by more than any stated margin, and it's otherwise too close to tell if one is within that margin. Signs are counted likewise. A percentage is null where the mean size is within the margin. Agreement between methods doesn't show that they're right.", "quantities": [{"quantity": "the level (0/−2) from the conduction edge, in eV", "methods_and_checks": ["Plane-wave PAW DFT in our DFT code, in periodic amorphous cells of about 72 metal atoms that a learned potential quenched and r²SCAN relaxed. r²SCAN found the structures, and the hybrids are single points there. DD-PBE0 has 1/ε∞ of exact exchange, and HISS is a double range-separated hybrid. Each site is an O that was chosen beside its cell's widest void. \"HSE06, relaxed\" is no single point, but has each structure converged again in HSE06. At each charge DFT relaxed starting structures about the site. Where a first round of those gave a form of the wanted sort, with an even number of electrons, a learned potential proposed more. The lowest form of that sort was taken, which needn't be the lowest in the cell. Where hops were searched, it then settled, step by step, into any lower minimum that it reaches with its charge kept, either over less than 0.2 eV or, if that minimum is no hop away, by a way no higher than its lowest hop. The film wasn't annealed about it. The two added O stay bonded: as a molecule at 0, a superoxide at −1 and a peroxide at −2. Unlike other even forms, the molecule was relaxed with spin, as a triplet, and has to keep at least 1.4 of its spin of 2 on its own atoms. Two separate added O may lie lower, and so may the charge −4, as two oxide ions. The first starts lay within about 3.5 Å of the chosen O, and were followed wherever they relaxed to. No dispersion correction was added, which would lower a molecule's energy in the film. Its turning and rattling are treated as harmonic vibrations, which is crude in a wide void. A formation energy has the Fermi level at the same method's conduction edge, counts O from ½O₂ at rest, and has Kumagai and Oba's correction for a charge's images. A level (q/q′) is the Fermi level at which those charges' lowest forms tie. Unless they say otherwise, levels are counted from the same method's conduction edge in the perfect cell, with its atoms at rest, so a positive one is in the band. The valence edge is that cell's highest filled level, and a level under it means that the holes would rather be in the band. Two charges' forms may lie at different places, and what is calculated from both then includes the energy of that move. A site that has no such form, as one that traps nothing, has no value. At 30 sites of ten such defects in three compositions, r²SCAN's search was repeated with up to twice the starts and other random shakes. Of their 55 forms, 51 kept their energy within 0.05 eV. The other four differed by 0.3 to 0.5 eV (20 to 35% of r²SCAN's mean gap), two each way, so a search can miss a lower form. In cells four times as large, relaxed again in r²SCAN at the lower cutoff and with no new search, 55 formation energies moved by 0.13 eV, and 39 levels by 0.12 (root mean squares; both about 9% of that gap). Those of charged added O, of two holes and of two trapped electrons moved by up to 0.5. At the same structures, 16 r²SCAN levels differed in VASP by 0.04 eV, and 47 formation energies by 0.08 (root mean squares; 3 and 6% of that gap). From each method's conduction edge, 27 two-electron levels of added O, and of N, F or Cl in an O's place, lay on average 0.60 eV higher in r²SCAN than in the RPA with G₀W₀'s edge, and 0.42 higher in HSE06 (20 and 14% of G₀W₀'s gap). DD-PBE0's and HISS's differed from the RPA's by 2 and 4% of it (root mean squares). No energy or level of this defect in an amorphous film was compared with a measurement, so those and their trends with composition are unchecked. We found no sound measured energy of a peroxide of In, Ga or Zn. In crystals, the enthalpies of making Li₂O₂, SrO₂ and BaO₂ from their metals' oxides and O₂ were compared with measured ones, at 298 K and with r²SCAN's harmonic modes. HSE06's were too high by 0.29 eV for each added O (a root mean square; 49% of their size), which misses our bar of 0.2 eV, DD-PBE0's by 49%, HISS's by 41% and r²SCAN's by 27%. HSE06's changes between metals were off by 17% of the measured changes, within our bar of 50%. HSE06's gap of amorphous InGaZnO₄ is 21% under measured ones, and DD-PBE0's and HISS's are 8 to 9% over."], "members": [{"member": "cell 1, site 138", "note": "One of its forms is shallow in r²SCAN.", "r²SCAN": 0.01, "HSE06": -0.13, "DD-PBE0": -0.43, "HISS": -0.56, "HSE06, relaxed": -0.17}, {"member": "cell 2, site 129", "note": "Its charges' forms lie 6.2 Å apart.", "r²SCAN": -0.37, "HSE06": -0.53, "DD-PBE0": -0.83, "HISS": -1.04, "HSE06, relaxed": -0.55}, {"member": "cell 3, site 117", "note": "One of its forms is shallow in r²SCAN.", "r²SCAN": -0.27, "HSE06": -0.47, "DD-PBE0": -0.77, "HISS": -0.97, "HSE06, relaxed": -0.51}, {"member": "cell 4, site 165", "note": "Its defect led to a lower form of the cell.", "r²SCAN": 0.03, "HSE06": -0.15, "DD-PBE0": -0.45, "HISS": -0.64, "HSE06, relaxed": -0.21}, {"member": "cell 5, site 114", "note": "Its charges' forms lie 2.3 Å apart.", "r²SCAN": -0.07, "HSE06": -0.36, "DD-PBE0": -0.66, "HISS": -0.96, "HSE06, relaxed": -0.38}, {"member": "cell 6, site 116", "note": "Its charges' forms lie 4.3 Å apart.", "r²SCAN": -0.38, "HSE06": -0.53, "DD-PBE0": -0.83, "HISS": -1.06, "HSE06, relaxed": -0.56}, {"member": "cell 7, site 142", "r²SCAN": -0.23, "HSE06": -0.43, "DD-PBE0": -0.74, "HISS": -0.91}], "agreement": {"margin": 0.05, "all methods": {"on_each_member's_sign": {"agree": 5, "disagree": 0, "too_close_to_tell": 2}, "on_each_pair's_order": {"agree": 14, "disagree": 0, "too_close_to_tell": 7}}, "HSE06 against r²SCAN": {"on_each_member's_sign": {"agree": 5, "disagree": 0, "too_close_to_tell": 2}, "on_each_pair's_order": {"agree": 18, "disagree": 0, "too_close_to_tell": 3}, "mean_difference": -0.189, "mean_absolute_difference_as_percent_of_the_mean_size": 97.1, "mean_absolute_difference_in_changes_between_members_as_percent_of_their_mean_size": 26.9}, "DD-PBE0 against r²SCAN": {"on_each_member's_sign": {"agree": 5, "disagree": 0, "too_close_to_tell": 2}, "on_each_pair's_order": {"agree": 18, "disagree": 0, "too_close_to_tell": 3}, "mean_difference": -0.49, "mean_absolute_difference_as_percent_of_the_mean_size": 252.2, "mean_absolute_difference_in_changes_between_members_as_percent_of_their_mean_size": 27.9}, "HISS against r²SCAN": {"on_each_member's_sign": {"agree": 5, "disagree": 0, "too_close_to_tell": 2}, "on_each_pair's_order": {"agree": 16, "disagree": 0, "too_close_to_tell": 5}, "mean_difference": -0.694, "mean_absolute_difference_as_percent_of_the_mean_size": 357.4, "mean_absolute_difference_in_changes_between_members_as_percent_of_their_mean_size": 47.0}, "HSE06, relaxed against r²SCAN": {"on_each_member's_sign": {"agree": 4, "disagree": 0, "too_close_to_tell": 2}, "on_each_pair's_order": {"agree": 11, "disagree": 0, "too_close_to_tell": 4}, "mean_difference": -0.222, "mean_absolute_difference_as_percent_of_the_mean_size": 117.7, "mean_absolute_difference_in_changes_between_members_as_percent_of_their_mean_size": 26.3}}}, {"quantity": "the level (0/−1) from the conduction edge, in eV", "methods_and_checks": ["Plane-wave PAW DFT in our DFT code, in periodic amorphous cells of about 72 metal atoms that a learned potential quenched and r²SCAN relaxed. r²SCAN found the structures, and the hybrids are single points there. DD-PBE0 has 1/ε∞ of exact exchange, and HISS is a double range-separated hybrid. Each site is an O that was chosen beside its cell's widest void. \"HSE06, relaxed\" is no single point, but has each structure converged again in HSE06. At each charge DFT relaxed starting structures about the site. Where a first round of those gave a form of the wanted sort, with an even number of electrons, a learned potential proposed more. The lowest form of that sort was taken, which needn't be the lowest in the cell. Where hops were searched, it then settled, step by step, into any lower minimum that it reaches with its charge kept, either over less than 0.2 eV or, if that minimum is no hop away, by a way no higher than its lowest hop. The film wasn't annealed about it. The two added O stay bonded: as a molecule at 0, a superoxide at −1 and a peroxide at −2. Unlike other even forms, the molecule was relaxed with spin, as a triplet, and has to keep at least 1.4 of its spin of 2 on its own atoms. Two separate added O may lie lower, and so may the charge −4, as two oxide ions. The first starts lay within about 3.5 Å of the chosen O, and were followed wherever they relaxed to. No dispersion correction was added, which would lower a molecule's energy in the film. Its turning and rattling are treated as harmonic vibrations, which is crude in a wide void. A formation energy has the Fermi level at the same method's conduction edge, counts O from ½O₂ at rest, and has Kumagai and Oba's correction for a charge's images. A level (q/q′) is the Fermi level at which those charges' lowest forms tie. Unless they say otherwise, levels are counted from the same method's conduction edge in the perfect cell, with its atoms at rest, so a positive one is in the band. The valence edge is that cell's highest filled level, and a level under it means that the holes would rather be in the band. Two charges' forms may lie at different places, and what is calculated from both then includes the energy of that move. A site that has no such form, as one that traps nothing, has no value. At 30 sites of ten such defects in three compositions, r²SCAN's search was repeated with up to twice the starts and other random shakes. Of their 55 forms, 51 kept their energy within 0.05 eV. The other four differed by 0.3 to 0.5 eV (20 to 35% of r²SCAN's mean gap), two each way, so a search can miss a lower form. In cells four times as large, relaxed again in r²SCAN at the lower cutoff and with no new search, 55 formation energies moved by 0.13 eV, and 39 levels by 0.12 (root mean squares; both about 9% of that gap). Those of charged added O, of two holes and of two trapped electrons moved by up to 0.5. At the same structures, 16 r²SCAN levels differed in VASP by 0.04 eV, and 47 formation energies by 0.08 (root mean squares; 3 and 6% of that gap). From each method's conduction edge, 27 two-electron levels of added O, and of N, F or Cl in an O's place, lay on average 0.60 eV higher in r²SCAN than in the RPA with G₀W₀'s edge, and 0.42 higher in HSE06 (20 and 14% of G₀W₀'s gap). DD-PBE0's and HISS's differed from the RPA's by 2 and 4% of it (root mean squares). No energy or level of this defect in an amorphous film was compared with a measurement, so those and their trends with composition are unchecked. We found no sound measured energy of a peroxide of In, Ga or Zn. In crystals, the enthalpies of making Li₂O₂, SrO₂ and BaO₂ from their metals' oxides and O₂ were compared with measured ones, at 298 K and with r²SCAN's harmonic modes. HSE06's were too high by 0.29 eV for each added O (a root mean square; 49% of their size), which misses our bar of 0.2 eV, DD-PBE0's by 49%, HISS's by 41% and r²SCAN's by 27%. HSE06's changes between metals were off by 17% of the measured changes, within our bar of 50%. HSE06's gap of amorphous InGaZnO₄ is 21% under measured ones, and DD-PBE0's and HISS's are 8 to 9% over."], "members": [{"member": "cell 1, site 138", "r²SCAN": -0.19, "HSE06": -0.31, "DD-PBE0": -0.62, "HISS": -0.71}, {"member": "cell 2, site 129", "note": "Its charges' forms lie 6.0 Å apart.", "r²SCAN": -0.28, "HSE06": -0.48, "DD-PBE0": -0.79, "HISS": -1.09, "HSE06, relaxed": -0.5}, {"member": "cell 3, site 117", "r²SCAN": -0.37, "HSE06": -0.54, "DD-PBE0": -0.84, "HISS": -1.05, "HSE06, relaxed": -0.62}, {"member": "cell 4, site 165", "note": "Its defect led to a lower form of the cell.", "r²SCAN": -0.18, "HSE06": -0.32, "DD-PBE0": -0.63, "HISS": -0.8, "HSE06, relaxed": -0.36}, {"member": "cell 5, site 114", "r²SCAN": -0.23, "HSE06": -0.52, "DD-PBE0": -0.83, "HISS": -1.14, "HSE06, relaxed": -0.55}, {"member": "cell 6, site 116", "note": "Its charges' forms lie 4.4 Å apart.", "r²SCAN": -0.15, "HSE06": -0.19, "DD-PBE0": -0.48, "HISS": -0.7, "HSE06, relaxed": -0.22}, {"member": "cell 7, site 142", "r²SCAN": -0.49, "HSE06": -0.72, "DD-PBE0": -1.03, "HISS": -1.22}], "agreement": {"margin": 0.05, "all methods": {"on_each_member's_sign": {"agree": 7, "disagree": 0}, "on_each_pair's_order": {"agree": 13, "disagree": 1, "too_close_to_tell": 7}}, "HSE06 against r²SCAN": {"on_each_member's_sign": {"agree": 7, "disagree": 0}, "on_each_pair's_order": {"agree": 14, "disagree": 0, "too_close_to_tell": 7}, "mean_difference": -0.17, "mean_absolute_difference_as_percent_of_the_mean_size": 63.0, "mean_absolute_difference_in_changes_between_members_as_percent_of_their_mean_size": 69.1}, "DD-PBE0 against r²SCAN": {"on_each_member's_sign": {"agree": 7, "disagree": 0}, "on_each_pair's_order": {"agree": 13, "disagree": 0, "too_close_to_tell": 8}, "mean_difference": -0.476, "mean_absolute_difference_as_percent_of_the_mean_size": 176.2, "mean_absolute_difference_in_changes_between_members_as_percent_of_their_mean_size": 73.2}, "HISS against r²SCAN": {"on_each_member's_sign": {"agree": 7, "disagree": 0}, "on_each_pair's_order": {"agree": 13, "disagree": 1, "too_close_to_tell": 7}, "mean_difference": -0.689, "mean_absolute_difference_as_percent_of_the_mean_size": 255.0, "mean_absolute_difference_in_changes_between_members_as_percent_of_their_mean_size": 120.8}, "HSE06, relaxed against r²SCAN": {"on_each_member's_sign": {"agree": 5, "disagree": 0}, "on_each_pair's_order": {"agree": 7, "disagree": 0, "too_close_to_tell": 3}, "mean_difference": -0.208, "mean_absolute_difference_as_percent_of_the_mean_size": 86.0, "mean_absolute_difference_in_changes_between_members_as_percent_of_their_mean_size": 105.6}}}, {"quantity": "the level (−1/−2) from the conduction edge, in eV", "methods_and_checks": ["Plane-wave PAW DFT in our DFT code, in periodic amorphous cells of about 72 metal atoms that a learned potential quenched and r²SCAN relaxed. r²SCAN found the structures, and the hybrids are single points there. DD-PBE0 has 1/ε∞ of exact exchange, and HISS is a double range-separated hybrid. Each site is an O that was chosen beside its cell's widest void. \"HSE06, relaxed\" is no single point, but has each structure converged again in HSE06. At each charge DFT relaxed starting structures about the site. Where a first round of those gave a form of the wanted sort, with an even number of electrons, a learned potential proposed more. The lowest form of that sort was taken, which needn't be the lowest in the cell. Where hops were searched, it then settled, step by step, into any lower minimum that it reaches with its charge kept, either over less than 0.2 eV or, if that minimum is no hop away, by a way no higher than its lowest hop. The film wasn't annealed about it. The two added O stay bonded: as a molecule at 0, a superoxide at −1 and a peroxide at −2. Unlike other even forms, the molecule was relaxed with spin, as a triplet, and has to keep at least 1.4 of its spin of 2 on its own atoms. Two separate added O may lie lower, and so may the charge −4, as two oxide ions. The first starts lay within about 3.5 Å of the chosen O, and were followed wherever they relaxed to. No dispersion correction was added, which would lower a molecule's energy in the film. Its turning and rattling are treated as harmonic vibrations, which is crude in a wide void. A formation energy has the Fermi level at the same method's conduction edge, counts O from ½O₂ at rest, and has Kumagai and Oba's correction for a charge's images. A level (q/q′) is the Fermi level at which those charges' lowest forms tie. Unless they say otherwise, levels are counted from the same method's conduction edge in the perfect cell, with its atoms at rest, so a positive one is in the band. The valence edge is that cell's highest filled level, and a level under it means that the holes would rather be in the band. Two charges' forms may lie at different places, and what is calculated from both then includes the energy of that move. A site that has no such form, as one that traps nothing, has no value. At 30 sites of ten such defects in three compositions, r²SCAN's search was repeated with up to twice the starts and other random shakes. Of their 55 forms, 51 kept their energy within 0.05 eV. The other four differed by 0.3 to 0.5 eV (20 to 35% of r²SCAN's mean gap), two each way, so a search can miss a lower form. In cells four times as large, relaxed again in r²SCAN at the lower cutoff and with no new search, 55 formation energies moved by 0.13 eV, and 39 levels by 0.12 (root mean squares; both about 9% of that gap). Those of charged added O, of two holes and of two trapped electrons moved by up to 0.5. At the same structures, 16 r²SCAN levels differed in VASP by 0.04 eV, and 47 formation energies by 0.08 (root mean squares; 3 and 6% of that gap). From each method's conduction edge, 27 two-electron levels of added O, and of N, F or Cl in an O's place, lay on average 0.60 eV higher in r²SCAN than in the RPA with G₀W₀'s edge, and 0.42 higher in HSE06 (20 and 14% of G₀W₀'s gap). DD-PBE0's and HISS's differed from the RPA's by 2 and 4% of it (root mean squares). No energy or level of this defect in an amorphous film was compared with a measurement, so those and their trends with composition are unchecked. We found no sound measured energy of a peroxide of In, Ga or Zn. In crystals, the enthalpies of making Li₂O₂, SrO₂ and BaO₂ from their metals' oxides and O₂ were compared with measured ones, at 298 K and with r²SCAN's harmonic modes. HSE06's were too high by 0.29 eV for each added O (a root mean square; 49% of their size), which misses our bar of 0.2 eV, DD-PBE0's by 49%, HISS's by 41% and r²SCAN's by 27%. HSE06's changes between metals were off by 17% of the measured changes, within our bar of 50%. HSE06's gap of amorphous InGaZnO₄ is 21% under measured ones, and DD-PBE0's and HISS's are 8 to 9% over."], "members": [{"member": "cell 1, site 138", "note": "One of its forms is shallow in r²SCAN.", "r²SCAN": 0.22, "HSE06": 0.06, "DD-PBE0": -0.24, "HISS": -0.41}, {"member": "cell 2, site 129", "note": "Its charges' forms lie 4.0 Å apart.", "r²SCAN": -0.46, "HSE06": -0.58, "DD-PBE0": -0.88, "HISS": -0.99, "HSE06, relaxed": -0.59}, {"member": "cell 3, site 117", "note": "One of its forms is shallow in r²SCAN.", "r²SCAN": -0.17, "HSE06": -0.4, "DD-PBE0": -0.7, "HISS": -0.9, "HSE06, relaxed": -0.41}, {"member": "cell 4, site 165", "note": "Its defect led to a lower form of the cell.", "r²SCAN": 0.24, "HSE06": 0.03, "DD-PBE0": -0.27, "HISS": -0.48, "HSE06, relaxed": -0.07}, {"member": "cell 5, site 114", "r²SCAN": 0.09, "HSE06": -0.2, "DD-PBE0": -0.5, "HISS": -0.78, "HSE06, relaxed": -0.22}, {"member": "cell 6, site 116", "r²SCAN": -0.62, "HSE06": -0.87, "DD-PBE0": -1.18, "HISS": -1.42, "HSE06, relaxed": -0.9}, {"member": "cell 7, site 142", "r²SCAN": 0.04, "HSE06": -0.14, "DD-PBE0": -0.44, "HISS": -0.6, "HSE06, relaxed": -0.22}], "agreement": {"margin": 0.05, "all methods": {"on_each_member's_sign": {"agree": 3, "disagree": 3, "too_close_to_tell": 1}, "on_each_pair's_order": {"agree": 19, "disagree": 0, "too_close_to_tell": 2}}, "HSE06 against r²SCAN": {"on_each_member's_sign": {"agree": 4, "disagree": 1, "too_close_to_tell": 2}, "on_each_pair's_order": {"agree": 19, "disagree": 0, "too_close_to_tell": 2}, "mean_difference": -0.206, "mean_absolute_difference_as_percent_of_the_mean_size": 78.3, "mean_absolute_difference_in_changes_between_members_as_percent_of_their_mean_size": 17.6}, "DD-PBE0 against r²SCAN": {"on_each_member's_sign": {"agree": 3, "disagree": 3, "too_close_to_tell": 1}, "on_each_pair's_order": {"agree": 19, "disagree": 0, "too_close_to_tell": 2}, "mean_difference": -0.507, "mean_absolute_difference_as_percent_of_the_mean_size": 192.9, "mean_absolute_difference_in_changes_between_members_as_percent_of_their_mean_size": 18.1}, "HISS against r²SCAN": {"on_each_member's_sign": {"agree": 3, "disagree": 3, "too_close_to_tell": 1}, "on_each_pair's_order": {"agree": 19, "disagree": 0, "too_close_to_tell": 2}, "mean_difference": -0.703, "mean_absolute_difference_as_percent_of_the_mean_size": 267.4, "mean_absolute_difference_in_changes_between_members_as_percent_of_their_mean_size": 34.5}, "HSE06, relaxed against r²SCAN": {"on_each_member's_sign": {"agree": 3, "disagree": 2, "too_close_to_tell": 1}, "on_each_pair's_order": {"agree": 14, "disagree": 0, "too_close_to_tell": 1}, "mean_difference": -0.255, "mean_absolute_difference_as_percent_of_the_mean_size": 94.4, "mean_absolute_difference_in_changes_between_members_as_percent_of_their_mean_size": 18.3}}}, {"quantity": "the correlation energy U, which is the second electron's level less the first's, in eV", "methods_and_checks": ["Plane-wave PAW DFT in our DFT code, in periodic amorphous cells of about 72 metal atoms that a learned potential quenched and r²SCAN relaxed. r²SCAN found the structures, and the hybrids are single points there. DD-PBE0 has 1/ε∞ of exact exchange, and HISS is a double range-separated hybrid. Each site is an O that was chosen beside its cell's widest void. \"HSE06, relaxed\" is no single point, but has each structure converged again in HSE06. At each charge DFT relaxed starting structures about the site. Where a first round of those gave a form of the wanted sort, with an even number of electrons, a learned potential proposed more. The lowest form of that sort was taken, which needn't be the lowest in the cell. Where hops were searched, it then settled, step by step, into any lower minimum that it reaches with its charge kept, either over less than 0.2 eV or, if that minimum is no hop away, by a way no higher than its lowest hop. The film wasn't annealed about it. The two added O stay bonded: as a molecule at 0, a superoxide at −1 and a peroxide at −2. Unlike other even forms, the molecule was relaxed with spin, as a triplet, and has to keep at least 1.4 of its spin of 2 on its own atoms. Two separate added O may lie lower, and so may the charge −4, as two oxide ions. The first starts lay within about 3.5 Å of the chosen O, and were followed wherever they relaxed to. No dispersion correction was added, which would lower a molecule's energy in the film. Its turning and rattling are treated as harmonic vibrations, which is crude in a wide void. A formation energy has the Fermi level at the same method's conduction edge, counts O from ½O₂ at rest, and has Kumagai and Oba's correction for a charge's images. A level (q/q′) is the Fermi level at which those charges' lowest forms tie. Unless they say otherwise, levels are counted from the same method's conduction edge in the perfect cell, with its atoms at rest, so a positive one is in the band. The valence edge is that cell's highest filled level, and a level under it means that the holes would rather be in the band. Two charges' forms may lie at different places, and what is calculated from both then includes the energy of that move. A site that has no such form, as one that traps nothing, has no value. At 30 sites of ten such defects in three compositions, r²SCAN's search was repeated with up to twice the starts and other random shakes. Of their 55 forms, 51 kept their energy within 0.05 eV. The other four differed by 0.3 to 0.5 eV (20 to 35% of r²SCAN's mean gap), two each way, so a search can miss a lower form. In cells four times as large, relaxed again in r²SCAN at the lower cutoff and with no new search, 55 formation energies moved by 0.13 eV, and 39 levels by 0.12 (root mean squares; both about 9% of that gap). Those of charged added O, of two holes and of two trapped electrons moved by up to 0.5. At the same structures, 16 r²SCAN levels differed in VASP by 0.04 eV, and 47 formation energies by 0.08 (root mean squares; 3 and 6% of that gap). From each method's conduction edge, 27 two-electron levels of added O, and of N, F or Cl in an O's place, lay on average 0.60 eV higher in r²SCAN than in the RPA with G₀W₀'s edge, and 0.42 higher in HSE06 (20 and 14% of G₀W₀'s gap). DD-PBE0's and HISS's differed from the RPA's by 2 and 4% of it (root mean squares). No energy or level of this defect in an amorphous film was compared with a measurement, so those and their trends with composition are unchecked. We found no sound measured energy of a peroxide of In, Ga or Zn. In crystals, the enthalpies of making Li₂O₂, SrO₂ and BaO₂ from their metals' oxides and O₂ were compared with measured ones, at 298 K and with r²SCAN's harmonic modes. HSE06's were too high by 0.29 eV for each added O (a root mean square; 49% of their size), which misses our bar of 0.2 eV, DD-PBE0's by 49%, HISS's by 41% and r²SCAN's by 27%. HSE06's changes between metals were off by 17% of the measured changes, within our bar of 50%. HSE06's gap of amorphous InGaZnO₄ is 21% under measured ones, and DD-PBE0's and HISS's are 8 to 9% over."], "members": [{"member": "cell 1, site 138", "note": "One of its forms is shallow in r²SCAN.", "r²SCAN": 0.41, "HSE06": 0.36, "DD-PBE0": 0.38, "HISS": 0.3}, {"member": "cell 2, site 129", "note": "Its charges' forms lie up to 6.2 Å apart.", "r²SCAN": -0.19, "HSE06": -0.09, "DD-PBE0": -0.09, "HISS": 0.1, "HSE06, relaxed": -0.09}, {"member": "cell 3, site 117", "note": "One of its forms is shallow in r²SCAN.", "r²SCAN": 0.2, "HSE06": 0.14, "DD-PBE0": 0.14, "HISS": 0.15, "HSE06, relaxed": 0.22}, {"member": "cell 4, site 165", "note": "Its defect led to a lower form of the cell.", "r²SCAN": 0.42, "HSE06": 0.35, "DD-PBE0": 0.36, "HISS": 0.32, "HSE06, relaxed": 0.29}, {"member": "cell 5, site 114", "note": "Its charges' forms lie up to 2.3 Å apart.", "r²SCAN": 0.31, "HSE06": 0.32, "DD-PBE0": 0.33, "HISS": 0.36, "HSE06, relaxed": 0.33}, {"member": "cell 6, site 116", "note": "Its charges' forms lie up to 4.4 Å apart.", "r²SCAN": -0.47, "HSE06": -0.69, "DD-PBE0": -0.7, "HISS": -0.72, "HSE06, relaxed": -0.68}, {"member": "cell 7, site 142", "r²SCAN": 0.53, "HSE06": 0.58, "DD-PBE0": 0.59, "HISS": 0.62}], "agreement": {"margin": 0.05, "all methods": {"on_each_member's_sign": {"agree": 6, "disagree": 1}, "on_each_pair's_order": {"agree": 17, "disagree": 1, "too_close_to_tell": 3}}, "HSE06 against r²SCAN": {"on_each_member's_sign": {"agree": 7, "disagree": 0}, "on_each_pair's_order": {"agree": 18, "disagree": 0, "too_close_to_tell": 3}, "mean_difference": -0.0343, "mean_absolute_difference_as_percent_of_the_mean_size": 22.1, "mean_absolute_difference_in_changes_between_members_as_percent_of_their_mean_size": 28.7}, "DD-PBE0 against r²SCAN": {"on_each_member's_sign": {"agree": 7, "disagree": 0}, "on_each_pair's_order": {"agree": 18, "disagree": 0, "too_close_to_tell": 3}, "mean_difference": -0.0286, "mean_absolute_difference_as_percent_of_the_mean_size": 22.1, "mean_absolute_difference_in_changes_between_members_as_percent_of_their_mean_size": 29.6}, "HISS against r²SCAN": {"on_each_member's_sign": {"agree": 6, "disagree": 1}, "on_each_pair's_order": {"agree": 17, "disagree": 1, "too_close_to_tell": 3}, "mean_difference": -0.0114, "mean_absolute_difference_as_percent_of_the_mean_size": 37.2, "mean_absolute_difference_in_changes_between_members_as_percent_of_their_mean_size": 49.0}, "HSE06, relaxed against r²SCAN": {"on_each_member's_sign": {"agree": 5, "disagree": 0}, "on_each_pair's_order": {"agree": 9, "disagree": 0, "too_close_to_tell": 1}, "mean_difference": -0.04, "mean_absolute_difference_as_percent_of_the_mean_size": 30.2, "mean_absolute_difference_in_changes_between_members_as_percent_of_their_mean_size": 33.8}}}, {"quantity": "the formation energy at charge 0, in eV", "methods_and_checks": ["Plane-wave PAW DFT in our DFT code, in periodic amorphous cells of about 72 metal atoms that a learned potential quenched and r²SCAN relaxed. r²SCAN found the structures, and the hybrids are single points there. DD-PBE0 has 1/ε∞ of exact exchange, and HISS is a double range-separated hybrid. Each site is an O that was chosen beside its cell's widest void. \"HSE06, relaxed\" is no single point, but has each structure converged again in HSE06. At each charge DFT relaxed starting structures about the site. Where a first round of those gave a form of the wanted sort, with an even number of electrons, a learned potential proposed more. The lowest form of that sort was taken, which needn't be the lowest in the cell. Where hops were searched, it then settled, step by step, into any lower minimum that it reaches with its charge kept, either over less than 0.2 eV or, if that minimum is no hop away, by a way no higher than its lowest hop. The film wasn't annealed about it. The two added O stay bonded: as a molecule at 0, a superoxide at −1 and a peroxide at −2. Unlike other even forms, the molecule was relaxed with spin, as a triplet, and has to keep at least 1.4 of its spin of 2 on its own atoms. Two separate added O may lie lower, and so may the charge −4, as two oxide ions. The first starts lay within about 3.5 Å of the chosen O, and were followed wherever they relaxed to. No dispersion correction was added, which would lower a molecule's energy in the film. Its turning and rattling are treated as harmonic vibrations, which is crude in a wide void. A formation energy has the Fermi level at the same method's conduction edge, counts O from ½O₂ at rest, and has Kumagai and Oba's correction for a charge's images. A level (q/q′) is the Fermi level at which those charges' lowest forms tie. Unless they say otherwise, levels are counted from the same method's conduction edge in the perfect cell, with its atoms at rest, so a positive one is in the band. The valence edge is that cell's highest filled level, and a level under it means that the holes would rather be in the band. Two charges' forms may lie at different places, and what is calculated from both then includes the energy of that move. A site that has no such form, as one that traps nothing, has no value. At 30 sites of ten such defects in three compositions, r²SCAN's search was repeated with up to twice the starts and other random shakes. Of their 55 forms, 51 kept their energy within 0.05 eV. The other four differed by 0.3 to 0.5 eV (20 to 35% of r²SCAN's mean gap), two each way, so a search can miss a lower form. In cells four times as large, relaxed again in r²SCAN at the lower cutoff and with no new search, 55 formation energies moved by 0.13 eV, and 39 levels by 0.12 (root mean squares; both about 9% of that gap). Those of charged added O, of two holes and of two trapped electrons moved by up to 0.5. At the same structures, 16 r²SCAN levels differed in VASP by 0.04 eV, and 47 formation energies by 0.08 (root mean squares; 3 and 6% of that gap). From each method's conduction edge, 27 two-electron levels of added O, and of N, F or Cl in an O's place, lay on average 0.60 eV higher in r²SCAN than in the RPA with G₀W₀'s edge, and 0.42 higher in HSE06 (20 and 14% of G₀W₀'s gap). DD-PBE0's and HISS's differed from the RPA's by 2 and 4% of it (root mean squares). No energy or level of this defect in an amorphous film was compared with a measurement, so those and their trends with composition are unchecked. We found no sound measured energy of a peroxide of In, Ga or Zn. In crystals, the enthalpies of making Li₂O₂, SrO₂ and BaO₂ from their metals' oxides and O₂ were compared with measured ones, at 298 K and with r²SCAN's harmonic modes. HSE06's were too high by 0.29 eV for each added O (a root mean square; 49% of their size), which misses our bar of 0.2 eV, DD-PBE0's by 49%, HISS's by 41% and r²SCAN's by 27%. HSE06's changes between metals were off by 17% of the measured changes, within our bar of 50%. HSE06's gap of amorphous InGaZnO₄ is 21% under measured ones, and DD-PBE0's and HISS's are 8 to 9% over."], "members": [{"member": "cell 1, site 138", "r²SCAN": 0.16, "HSE06": 0.62, "DD-PBE0": 0.61, "HISS": 0.55, "HSE06, relaxed": 0.59}, {"member": "cell 2, site 129", "r²SCAN": 1.03, "HSE06": 1.45, "DD-PBE0": 1.43, "HISS": 1.32, "HSE06, relaxed": 1.43}, {"member": "cell 3, site 117", "r²SCAN": 1.15, "HSE06": 1.71, "DD-PBE0": 1.69, "HISS": 1.64, "HSE06, relaxed": 1.69}, {"member": "cell 4, site 165", "note": "Its defect led to a lower form of the cell.", "r²SCAN": 0.63, "HSE06": 1.01, "DD-PBE0": 0.99, "HISS": 0.86, "HSE06, relaxed": 0.99}, {"member": "cell 5, site 114", "r²SCAN": 1.07, "HSE06": 1.66, "DD-PBE0": 1.65, "HISS": 1.69, "HSE06, relaxed": 1.6}, {"member": "cell 6, site 116", "r²SCAN": 0.6, "HSE06": 1.05, "DD-PBE0": 1.03, "HISS": 0.97, "HSE06, relaxed": 1.02}, {"member": "cell 7, site 142", "r²SCAN": 0.86, "HSE06": 1.4, "DD-PBE0": 1.39, "HISS": 1.33}], "agreement": {"margin": 0.05, "all methods": {"on_each_member's_sign": {"agree": 7, "disagree": 0}, "on_each_pair's_order": {"agree": 17, "disagree": 0, "too_close_to_tell": 4}}, "HSE06 against r²SCAN": {"on_each_member's_sign": {"agree": 7, "disagree": 0}, "on_each_pair's_order": {"agree": 17, "disagree": 0, "too_close_to_tell": 4}, "mean_difference": 0.486, "mean_absolute_difference_as_percent_of_the_mean_size": 61.8, "mean_absolute_difference_in_changes_between_members_as_percent_of_their_mean_size": 23.2}, "DD-PBE0 against r²SCAN": {"on_each_member's_sign": {"agree": 7, "disagree": 0}, "on_each_pair's_order": {"agree": 17, "disagree": 0, "too_close_to_tell": 4}, "mean_difference": 0.47, "mean_absolute_difference_as_percent_of_the_mean_size": 59.8, "mean_absolute_difference_in_changes_between_members_as_percent_of_their_mean_size": 24.1}, "HISS against r²SCAN": {"on_each_member's_sign": {"agree": 7, "disagree": 0}, "on_each_pair's_order": {"agree": 17, "disagree": 0, "too_close_to_tell": 4}, "mean_difference": 0.409, "mean_absolute_difference_as_percent_of_the_mean_size": 52.0, "mean_absolute_difference_in_changes_between_members_as_percent_of_their_mean_size": 38.7}, "HSE06, relaxed against r²SCAN": {"on_each_member's_sign": {"agree": 6, "disagree": 0}, "on_each_pair's_order": {"agree": 13, "disagree": 0, "too_close_to_tell": 2}, "mean_difference": 0.447, "mean_absolute_difference_as_percent_of_the_mean_size": 57.8, "mean_absolute_difference_in_changes_between_members_as_percent_of_their_mean_size": 19.2}}}, {"quantity": "the formation energy at charge −1, in eV", "methods_and_checks": ["Plane-wave PAW DFT in our DFT code, in periodic amorphous cells of about 72 metal atoms that a learned potential quenched and r²SCAN relaxed. r²SCAN found the structures, and the hybrids are single points there. DD-PBE0 has 1/ε∞ of exact exchange, and HISS is a double range-separated hybrid. Each site is an O that was chosen beside its cell's widest void. \"HSE06, relaxed\" is no single point, but has each structure converged again in HSE06. At each charge DFT relaxed starting structures about the site. Where a first round of those gave a form of the wanted sort, with an even number of electrons, a learned potential proposed more. The lowest form of that sort was taken, which needn't be the lowest in the cell. Where hops were searched, it then settled, step by step, into any lower minimum that it reaches with its charge kept, either over less than 0.2 eV or, if that minimum is no hop away, by a way no higher than its lowest hop. The film wasn't annealed about it. The two added O stay bonded: as a molecule at 0, a superoxide at −1 and a peroxide at −2. Unlike other even forms, the molecule was relaxed with spin, as a triplet, and has to keep at least 1.4 of its spin of 2 on its own atoms. Two separate added O may lie lower, and so may the charge −4, as two oxide ions. The first starts lay within about 3.5 Å of the chosen O, and were followed wherever they relaxed to. No dispersion correction was added, which would lower a molecule's energy in the film. Its turning and rattling are treated as harmonic vibrations, which is crude in a wide void. A formation energy has the Fermi level at the same method's conduction edge, counts O from ½O₂ at rest, and has Kumagai and Oba's correction for a charge's images. A level (q/q′) is the Fermi level at which those charges' lowest forms tie. Unless they say otherwise, levels are counted from the same method's conduction edge in the perfect cell, with its atoms at rest, so a positive one is in the band. The valence edge is that cell's highest filled level, and a level under it means that the holes would rather be in the band. Two charges' forms may lie at different places, and what is calculated from both then includes the energy of that move. A site that has no such form, as one that traps nothing, has no value. At 30 sites of ten such defects in three compositions, r²SCAN's search was repeated with up to twice the starts and other random shakes. Of their 55 forms, 51 kept their energy within 0.05 eV. The other four differed by 0.3 to 0.5 eV (20 to 35% of r²SCAN's mean gap), two each way, so a search can miss a lower form. In cells four times as large, relaxed again in r²SCAN at the lower cutoff and with no new search, 55 formation energies moved by 0.13 eV, and 39 levels by 0.12 (root mean squares; both about 9% of that gap). Those of charged added O, of two holes and of two trapped electrons moved by up to 0.5. At the same structures, 16 r²SCAN levels differed in VASP by 0.04 eV, and 47 formation energies by 0.08 (root mean squares; 3 and 6% of that gap). From each method's conduction edge, 27 two-electron levels of added O, and of N, F or Cl in an O's place, lay on average 0.60 eV higher in r²SCAN than in the RPA with G₀W₀'s edge, and 0.42 higher in HSE06 (20 and 14% of G₀W₀'s gap). DD-PBE0's and HISS's differed from the RPA's by 2 and 4% of it (root mean squares). No energy or level of this defect in an amorphous film was compared with a measurement, so those and their trends with composition are unchecked. We found no sound measured energy of a peroxide of In, Ga or Zn. In crystals, the enthalpies of making Li₂O₂, SrO₂ and BaO₂ from their metals' oxides and O₂ were compared with measured ones, at 298 K and with r²SCAN's harmonic modes. HSE06's were too high by 0.29 eV for each added O (a root mean square; 49% of their size), which misses our bar of 0.2 eV, DD-PBE0's by 49%, HISS's by 41% and r²SCAN's by 27%. HSE06's changes between metals were off by 17% of the measured changes, within our bar of 50%. HSE06's gap of amorphous InGaZnO₄ is 21% under measured ones, and DD-PBE0's and HISS's are 8 to 9% over."], "members": [{"member": "cell 1, site 138", "r²SCAN": -0.04, "HSE06": 0.31, "DD-PBE0": -0.01, "HISS": -0.16}, {"member": "cell 2, site 129", "r²SCAN": 0.75, "HSE06": 0.97, "DD-PBE0": 0.64, "HISS": 0.23, "HSE06, relaxed": 0.93}, {"member": "cell 3, site 117", "r²SCAN": 0.78, "HSE06": 1.17, "DD-PBE0": 0.85, "HISS": 0.59, "HSE06, relaxed": 1.07}, {"member": "cell 4, site 165", "note": "Its defect led to a lower form of the cell.", "r²SCAN": 0.45, "HSE06": 0.68, "DD-PBE0": 0.37, "HISS": 0.06, "HSE06, relaxed": 0.63}, {"member": "cell 5, site 114", "r²SCAN": 0.84, "HSE06": 1.15, "DD-PBE0": 0.82, "HISS": 0.56, "HSE06, relaxed": 1.05}, {"member": "cell 6, site 116", "r²SCAN": 0.45, "HSE06": 0.86, "DD-PBE0": 0.55, "HISS": 0.27, "HSE06, relaxed": 0.8}, {"member": "cell 7, site 142", "r²SCAN": 0.37, "HSE06": 0.68, "DD-PBE0": 0.36, "HISS": 0.11, "HSE06, relaxed": 0.71}], "agreement": {"margin": 0.05, "all methods": {"on_each_member's_sign": {"agree": 6, "disagree": 1}, "on_each_pair's_order": {"agree": 16, "disagree": 1, "too_close_to_tell": 4}}, "HSE06 against r²SCAN": {"on_each_member's_sign": {"agree": 6, "disagree": 0, "too_close_to_tell": 1}, "on_each_pair's_order": {"agree": 17, "disagree": 0, "too_close_to_tell": 4}, "mean_difference": 0.317, "mean_absolute_difference_as_percent_of_the_mean_size": 60.3, "mean_absolute_difference_in_changes_between_members_as_percent_of_their_mean_size": 24.7}, "DD-PBE0 against r²SCAN": {"on_each_member's_sign": {"agree": 6, "disagree": 0, "too_close_to_tell": 1}, "on_each_pair's_order": {"agree": 17, "disagree": 0, "too_close_to_tell": 4}, "mean_difference": -0.00286, "mean_absolute_difference_as_percent_of_the_mean_size": 11.4, "mean_absolute_difference_in_changes_between_members_as_percent_of_their_mean_size": 26.1}, "HISS against r²SCAN": {"on_each_member's_sign": {"agree": 6, "disagree": 0, "too_close_to_tell": 1}, "on_each_pair's_order": {"agree": 16, "disagree": 0, "too_close_to_tell": 5}, "mean_difference": -0.277, "mean_absolute_difference_as_percent_of_the_mean_size": 52.7, "mean_absolute_difference_in_changes_between_members_as_percent_of_their_mean_size": 45.5}, "HSE06, relaxed against r²SCAN": {"on_each_member's_sign": {"agree": 6, "disagree": 0}, "on_each_pair's_order": {"agree": 11, "disagree": 1, "too_close_to_tell": 3}, "mean_difference": 0.258, "mean_absolute_difference_as_percent_of_the_mean_size": 42.6, "mean_absolute_difference_in_changes_between_members_as_percent_of_their_mean_size": 38.7}}}, {"quantity": "the formation energy at charge −2, in eV", "methods_and_checks": ["Plane-wave PAW DFT in our DFT code, in periodic amorphous cells of about 72 metal atoms that a learned potential quenched and r²SCAN relaxed. r²SCAN found the structures, and the hybrids are single points there. DD-PBE0 has 1/ε∞ of exact exchange, and HISS is a double range-separated hybrid. Each site is an O that was chosen beside its cell's widest void. \"HSE06, relaxed\" is no single point, but has each structure converged again in HSE06. At each charge DFT relaxed starting structures about the site. Where a first round of those gave a form of the wanted sort, with an even number of electrons, a learned potential proposed more. The lowest form of that sort was taken, which needn't be the lowest in the cell. Where hops were searched, it then settled, step by step, into any lower minimum that it reaches with its charge kept, either over less than 0.2 eV or, if that minimum is no hop away, by a way no higher than its lowest hop. The film wasn't annealed about it. The two added O stay bonded: as a molecule at 0, a superoxide at −1 and a peroxide at −2. Unlike other even forms, the molecule was relaxed with spin, as a triplet, and has to keep at least 1.4 of its spin of 2 on its own atoms. Two separate added O may lie lower, and so may the charge −4, as two oxide ions. The first starts lay within about 3.5 Å of the chosen O, and were followed wherever they relaxed to. No dispersion correction was added, which would lower a molecule's energy in the film. Its turning and rattling are treated as harmonic vibrations, which is crude in a wide void. A formation energy has the Fermi level at the same method's conduction edge, counts O from ½O₂ at rest, and has Kumagai and Oba's correction for a charge's images. A level (q/q′) is the Fermi level at which those charges' lowest forms tie. Unless they say otherwise, levels are counted from the same method's conduction edge in the perfect cell, with its atoms at rest, so a positive one is in the band. The valence edge is that cell's highest filled level, and a level under it means that the holes would rather be in the band. Two charges' forms may lie at different places, and what is calculated from both then includes the energy of that move. A site that has no such form, as one that traps nothing, has no value. At 30 sites of ten such defects in three compositions, r²SCAN's search was repeated with up to twice the starts and other random shakes. Of their 55 forms, 51 kept their energy within 0.05 eV. The other four differed by 0.3 to 0.5 eV (20 to 35% of r²SCAN's mean gap), two each way, so a search can miss a lower form. In cells four times as large, relaxed again in r²SCAN at the lower cutoff and with no new search, 55 formation energies moved by 0.13 eV, and 39 levels by 0.12 (root mean squares; both about 9% of that gap). Those of charged added O, of two holes and of two trapped electrons moved by up to 0.5. At the same structures, 16 r²SCAN levels differed in VASP by 0.04 eV, and 47 formation energies by 0.08 (root mean squares; 3 and 6% of that gap). From each method's conduction edge, 27 two-electron levels of added O, and of N, F or Cl in an O's place, lay on average 0.60 eV higher in r²SCAN than in the RPA with G₀W₀'s edge, and 0.42 higher in HSE06 (20 and 14% of G₀W₀'s gap). DD-PBE0's and HISS's differed from the RPA's by 2 and 4% of it (root mean squares). No energy or level of this defect in an amorphous film was compared with a measurement, so those and their trends with composition are unchecked. We found no sound measured energy of a peroxide of In, Ga or Zn. In crystals, the enthalpies of making Li₂O₂, SrO₂ and BaO₂ from their metals' oxides and O₂ were compared with measured ones, at 298 K and with r²SCAN's harmonic modes. HSE06's were too high by 0.29 eV for each added O (a root mean square; 49% of their size), which misses our bar of 0.2 eV, DD-PBE0's by 49%, HISS's by 41% and r²SCAN's by 27%. HSE06's changes between metals were off by 17% of the measured changes, within our bar of 50%. HSE06's gap of amorphous InGaZnO₄ is 21% under measured ones, and DD-PBE0's and HISS's are 8 to 9% over."], "members": [{"member": "cell 1, site 138", "note": "One of its forms is shallow in r²SCAN.", "r²SCAN": 0.18, "HSE06": 0.37, "DD-PBE0": -0.25, "HISS": -0.57, "HSE06, relaxed": 0.24}, {"member": "cell 2, site 129", "r²SCAN": 0.29, "HSE06": 0.39, "DD-PBE0": -0.24, "HISS": -0.75, "HSE06, relaxed": 0.34}, {"member": "cell 3, site 117", "note": "One of its forms is shallow in r²SCAN.", "r²SCAN": 0.61, "HSE06": 0.77, "DD-PBE0": 0.15, "HISS": -0.31, "HSE06, relaxed": 0.66}, {"member": "cell 4, site 165", "note": "Its defect led to a lower form of the cell.", "r²SCAN": 0.68, "HSE06": 0.72, "DD-PBE0": 0.1, "HISS": -0.42, "HSE06, relaxed": 0.56}, {"member": "cell 5, site 114", "r²SCAN": 0.93, "HSE06": 0.95, "DD-PBE0": 0.32, "HISS": -0.22, "HSE06, relaxed": 0.84}, {"member": "cell 6, site 116", "r²SCAN": -0.16, "HSE06": -0.01, "DD-PBE0": -0.64, "HISS": -1.14, "HSE06, relaxed": -0.1}, {"member": "cell 7, site 142", "r²SCAN": 0.41, "HSE06": 0.55, "DD-PBE0": -0.09, "HISS": -0.49, "HSE06, relaxed": 0.49}], "agreement": {"margin": 0.05, "all methods": {"on_each_member's_sign": {"agree": 0, "disagree": 6, "too_close_to_tell": 1}, "on_each_pair's_order": {"agree": 19, "disagree": 2}}, "HSE06 against r²SCAN": {"on_each_member's_sign": {"agree": 6, "disagree": 0, "too_close_to_tell": 1}, "on_each_pair's_order": {"agree": 19, "disagree": 0, "too_close_to_tell": 2}, "mean_difference": 0.114, "mean_absolute_difference_as_percent_of_the_mean_size": 24.5, "mean_absolute_difference_in_changes_between_members_as_percent_of_their_mean_size": 17.4}, "DD-PBE0 against r²SCAN": {"on_each_member's_sign": {"agree": 4, "disagree": 3}, "on_each_pair's_order": {"agree": 19, "disagree": 0, "too_close_to_tell": 2}, "mean_difference": -0.513, "mean_absolute_difference_as_percent_of_the_mean_size": 110.1, "mean_absolute_difference_in_changes_between_members_as_percent_of_their_mean_size": 18.1}, "HISS against r²SCAN": {"on_each_member's_sign": {"agree": 1, "disagree": 6}, "on_each_pair's_order": {"agree": 19, "disagree": 2}, "mean_difference": -0.977, "mean_absolute_difference_as_percent_of_the_mean_size": 209.8, "mean_absolute_difference_in_changes_between_members_as_percent_of_their_mean_size": 37.5}, "HSE06, relaxed against r²SCAN": {"on_each_member's_sign": {"agree": 7, "disagree": 0}, "on_each_pair's_order": {"agree": 20, "disagree": 1}, "mean_difference": 0.0129, "mean_absolute_difference_as_percent_of_the_mean_size": 15.6, "mean_absolute_difference_in_changes_between_members_as_percent_of_their_mean_size": 19.8}}}]}